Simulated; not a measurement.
{"subject": "A step of wet etching: the W–O bond of WO₂(OH)–OWO₂OH, attacked in water by H₂PO₄⁻, with 3 further water molecules", "context": "The cluster is a free molecule that stands for one site of WO₃, as on the metal in an oxidising bath, with no lattice to hold it. A metal starts with at most four neighbours here, fewer than it has in many solids, and so may react far more easily than its film. Its levels include its uptake of water, which is taken to be fast, so they aren't like for like with a nonmetal's. It can take up only the case's own few waters, which it shares with any second metal, so it may still have too few. The etchant is met in hot phosphoric acid. Clusters and etchants are crossed systematically, so this needn't be a workable etch, and one step's rate isn't a film's etch rate.", "cluster_smiles": "[O]=[W](=[O])([OH])[O:2][W:1](=[O])(=[O])[OH]", "etchant_smiles": "[O-:3]P(O)(O)=O", "numbered_atoms": "1 is the centre, 2 leaves it, and 3 or an atom like it attacks. Protons on N, O, S and halogens are free to move, so the names are of the starting forms.", "total_charge": -1, "method": {"search": "A learned potential (OrbMol-v2), with a correction for the solvent that we fitted to DFT, searched at random for the complexes, intermediates and saddles, with protons passing directly or by way of the other molecules. It kept only paths on which the named etchant breaks the named bond, though a water may bind the centre too, and which leave the cluster's other bonds whole. So an attack by another of the molecules, on another bond or on a capping group may be faster. It also left out structures with a further bridge to a metal, which can be much lower. Most of that search ran on a quicker network that we taught to copy the potential, which then refined the lowest. A second search tried more of the waters on each metal, and other ways of sharing them and their protons, at the minima and saddles of the likelier paths, and a third did so again at those that then seemed to decide the barrier. DFT converged those that seemed clearly lower, and ωB97M-V chose among them. B3LYP-D4 binds each of a metal's ligands about 10 kJ/mol more weakly than ωB97M-V. That, and its liking for H₃O⁺, were then allowed for in choosing those forms, the paths and the side wells. All structures are closed shells, so no path by way of radicals, or of the solid's own electrons and holes, was searched.", "structures_and_vibrations": "B3LYP-D4 in PySCF, in a C-PCM continuum of water with SMD's radii (but at least 2 Å for metals), then converged the lowest candidates, followed each saddle downhill to both its ends by relaxations in short steps, and gave the vibrations, by differences of its forces. Its basis is def2-SVP on H to F, and def2-TZVP on heavier atoms without the main groups' f functions, with diffuse functions on N, chalcogens and halogens. Every structure, vibration and energy here is from DFT or beyond. ", "energies": "Final energies are single points by PySCF, in the def2-TZVPD basis with density fitting, in SMD's continuum of water at 25 °C, with SMD18's radii for Br and I and at least 2 Å for each metal. Elements past Kr have def2's scalar-relativistic core potentials, and there is no other relativity, no spin–orbit coupling and no counterpoise correction. The second continuum is C-PCM, with 1.2 times the van der Waals radii (1.32 Å for H, and at least 2.4 Å for metals) and no surface tensions. The values in a vacuum are on the same structures. There most ions with two or more negative charges don't bind their last electrons, which only the basis holds in. CCSD(T) is a composite estimate of its basis limit in a vacuum, with ωB97M-V's solvation energy added: Hartree–Fock in quadruple zeta, MP2's correlation extrapolated from triple and quadruple zeta (both by PySCF), and Psi4's DLPNO-CCSD(T) less its local MP2 in triple zeta, with its normal cut-offs, but for a tight one on pairs and looser ones on triples. The bases are jun-cc-pV(n+d)Z for H, B to F and Al to Cl, cc-pwCVnZ for the d block, and aug-cc-pwCVnZ less its highest diffuse shell for the heavier p block, with core potentials from Cu on. The d block's outer cores and the heavier p block's d shells are correlated, and other cores are frozen. On 14 small reactions of ours, the local approximation was 0.014 eV (0.6% of their mean size) from canonical CCSD(T) on average, and at most 0.04 eV (3%), and bound every complex a little too weakly.", "charges_and_bond_orders": "Charges, Wiberg's bond orders (both in intrinsic atomic orbitals) and frontier levels are ωB97M-V's in SMD. Atoms are numbered by their lines in that point's own structure, and angles are in degrees.", "free_energies": "A free energy adds to each method's energy the zero-point and thermal terms of a rigid rotor and harmonic oscillator, with Grimme's free-rotor entropy for soft modes, at 1 mol/L. Each state is the lowest arrangement that was found for it, with no symmetry number or entropy of conformers, so values are for one bond. Changes of conformer and of hydrogen bonds, the moves of protons away from an intermediate's centre or within the reactants' and products' complexes, and a metal's uptake of water are all taken to be fast.", "barriers_and_rates": "The barrier is the largest rise in free energy along the path, from the separate reactants, their complex, or any intermediate that is reached before that rise's top. B3LYP-D4, with estimated thermal terms, judges which minima off the path are so reached. But where such a minimum seemed deep enough to raise the barrier, and its way in lay within about 30 kJ/mol of that top, ωB97M-V at 25 °C settles it for all methods. Every method's barrier is along the path that is lowest by ωB97M-V, which needn't be its own lowest. Rates are Eyring's, with no tunnelling or recrossing. The continuum is that of pure water at 25 °C at every temperature, which is a rough stand-in for a hot or concentrated bath, and its own entropy is counted in the energy. Bringing molecules together costs a gas's entropy here, so a barrier from the separate reactants probably grows too fast with temperature, by roughly 15 kJ/mol in 100 K, and these rates give no reliable activation energy."}, "known_errors": "These calculations missed their check against measurements, in every method. On 31 measured rates of molecules in water, ωB97M-V's barriers are 13 kJ/mol (17%) off on average, which is over a hundredfold in rate. It orders 49 of 53 clearly different pairs of molecules' rates rightly, but its differences are about as far off as the measured ones are large. Against 19 etch rates of Si, Ge and their compounds, each taken as one site's barrier, it's 27 kJ/mol (30%) off, and orders only 16 of 21 clear pairs rightly, so it doesn't predict selectivities. Its 22 activation energies are 30 kJ/mol (51%) too low on average. No molecule tested an oxidation, fluoride's attack on Si, or any bond of Si or Ge but Si–O, and nothing tested HfO₂, ZrO₂, a low-k film or any III–V compound but AlN. For metals, ωB97M-V's barriers are 15 kJ/mol (29%) too low on average for eight exchanges on dissolved Al and Ga. Against nine etch rates of metals' oxides they are 44 (54%) too low, and order only 8 of 14 clear pairs rightly. In our own tests, three new searches in place of the one, with an earlier and less thorough way of following them up, moved 102 barriers by 4 kJ/mol (6%) on average, 13 of them by over 10, and by at most 26. Converging and vibrating the structures again in a triple-zeta basis on every atom moved 21 smaller cases' barriers by 1.2 kJ/mol (1.4%) on average, and by at most 4. The forces leave out the grid's response. Adding it, on a finer grid, moved 34 structures' free energies by 0.3 kJ/mol on average (0.4% of a typical barrier), and by at most 3.", "separate_reactants": {"about": "The zero of every level is the cluster alone at 1 mol/L, and the etchant together with its waters at 1 mol/L, each in the continuum. Its metal has taken up no more water there, so the other levels include any that it then binds.", "cluster": {"centre": "W6", "centre's_charge": 2.16, "centre's_neighbours": [{"atoms": "W6–O5", "group": "O(W), which leaves", "length_ang": 1.892, "bond_order": 0.8, "charge": -0.81, "hydrogen_bonds_accepted": 0}, {"atoms": "W6–O7", "group": "OH", "length_ang": 1.877, "bond_order": 0.91, "charge": -0.78, "hydrogen_bonds_accepted": 0, "angle_from_the_leaving_atom": 113}, {"atoms": "W6–O8", "group": "O", "length_ang": 1.726, "bond_order": 1.68, "charge": -0.71, "hydrogen_bonds_accepted": 0, "angle_from_the_leaving_atom": 110}, {"atoms": "W6–O9", "group": "O", "length_ang": 1.725, "bond_order": 1.69, "charge": -0.71, "hydrogen_bonds_accepted": 0, "angle_from_the_leaving_atom": 109}], "highest_filled_eV": -11.31, "lowest_empty_eV": 0.129, "imaginary_modes_counted_as_real_per_cm": ["20i"]}, "etchant_with_its_waters": {"molecules": "H₂PO₄⁻ + 3 H₂O", "highest_filled_eV": -10.132}}, "mechanism": "binding first: the metal takes a new group, beside its waters or in place of one, and the bond breaks afterwards", "lowest_path_found": [{"point": "the reactants' complex", "molecules": "W₂H₅O₉⁻ + H₃PO₄ + H₂O", "free_energy_at_25_C_kJ_per_mol": {"ωB97M-V": -54.4, "PBE0-D3(BJ)": -57.9, "r²SCAN-D4": -67.4, "LC-ωPBE-D3(BJ)": -61.3, "ωB97M-V in C-PCM": -106.9}, "energy_without_thermal_terms_by_ωB97M-V_kJ_per_mol": -127.7, "centre": "W6", "centre's_charge": 2.07, "centre's_neighbours": [{"atoms": "W6–O5", "group": "O(W), which leaves", "length_ang": 1.942, "bond_order": 0.68, "charge": -0.83, "hydrogen_bonds_accepted": 0}, {"atoms": "W6–O7", "group": "OH", "length_ang": 1.935, "bond_order": 0.78, "charge": -0.83, "hydrogen_bonds_accepted": 0, "angle_from_the_leaving_atom": 153}, {"atoms": "W6–O8", "group": "O", "length_ang": 1.756, "bond_order": 1.51, "charge": -0.72, "hydrogen_bonds_accepted": 1, "angle_from_the_leaving_atom": 97}, {"atoms": "W6–O9", "group": "O", "length_ang": 1.733, "bond_order": 1.7, "charge": -0.69, "hydrogen_bonds_accepted": 0, "angle_from_the_leaving_atom": 100}, {"atoms": "W6–O16", "group": "OH₂", "length_ang": 2.292, "bond_order": 0.25, "charge": -0.76, "hydrogen_bonds_accepted": 0, "angle_from_the_leaving_atom": 82}, {"atoms": "W6–O17", "group": "OH₂", "length_ang": 2.31, "bond_order": 0.24, "charge": -0.74, "hydrogen_bonds_accepted": 0, "angle_from_the_leaving_atom": 77}]}, {"point": "saddle 1", "what": "Between the two ends of its descents, W6–O14 forms.", "unstable_mode_per_cm": "61i", "that_mode_mostly_changes": ["W6–O14"], "free_energy_at_25_C_kJ_per_mol": {"ωB97M-V": -44.7, "PBE0-D3(BJ)": -43.8, "r²SCAN-D4": -55.8, "LC-ωPBE-D3(BJ)": -52.1, "ωB97M-V in C-PCM": -89.3}, "energy_without_thermal_terms_by_ωB97M-V_kJ_per_mol": -119.6, "centre": "W6", "centre's_charge": 2.11, "centre's_neighbours": [{"atoms": "W6–O5", "group": "O(W), which leaves", "length_ang": 1.839, "bond_order": 0.97, "charge": -0.81, "hydrogen_bonds_accepted": 0}, {"atoms": "W6–O7", "group": "O", "length_ang": 1.738, "bond_order": 1.63, "charge": -0.75, "hydrogen_bonds_accepted": 0, "angle_from_the_leaving_atom": 107}, {"atoms": "W6–O8", "group": "O", "length_ang": 1.752, "bond_order": 1.5, "charge": -0.79, "hydrogen_bonds_accepted": 1, "angle_from_the_leaving_atom": 111}, {"atoms": "W6–O9", "group": "OH", "length_ang": 1.863, "bond_order": 0.96, "charge": -0.81, "hydrogen_bonds_accepted": 0, "angle_from_the_leaving_atom": 114}, {"atoms": "W6–O14", "group": "O(P)", "length_ang": 3.085, "bond_order": 0.04, "charge": -1.04, "hydrogen_bonds_accepted": 1, "angle_from_the_leaving_atom": 75}]}, {"point": "intermediate 1", "what": "an intermediate with the bond whole, and a new group other than water on the metal", "molecules": "W₂H₆PO₁₂⁻ + 2 H₂O", "free_energy_at_25_C_kJ_per_mol": {"ωB97M-V": -70.5, "PBE0-D3(BJ)": -71.8, "r²SCAN-D4": -81.5, "LC-ωPBE-D3(BJ)": -78.9, "ωB97M-V in C-PCM": -118.4}, "energy_without_thermal_terms_by_ωB97M-V_kJ_per_mol": -143.9, "centre": "W6", "centre's_charge": 2.06, "centre's_neighbours": [{"atoms": "W6–O5", "group": "O(W), which leaves", "length_ang": 2.124, "bond_order": 0.39, "charge": -0.85, "hydrogen_bonds_accepted": 0}, {"atoms": "W6–O7", "group": "O", "length_ang": 1.734, "bond_order": 1.67, "charge": -0.71, "hydrogen_bonds_accepted": 0, "angle_from_the_leaving_atom": 94}, {"atoms": "W6–O8", "group": "O", "length_ang": 1.751, "bond_order": 1.58, "charge": -0.72, "hydrogen_bonds_accepted": 1, "angle_from_the_leaving_atom": 162}, {"atoms": "W6–O9", "group": "OH", "length_ang": 1.926, "bond_order": 0.8, "charge": -0.82, "hydrogen_bonds_accepted": 0, "angle_from_the_leaving_atom": 84}, {"atoms": "W6–O14", "group": "O(P)", "length_ang": 2.023, "bond_order": 0.52, "charge": -0.95, "hydrogen_bonds_accepted": 0, "angle_from_the_leaving_atom": 81}, {"atoms": "W6–O16", "group": "OH₂", "length_ang": 2.358, "bond_order": 0.21, "charge": -0.75, "hydrogen_bonds_accepted": 0, "angle_from_the_leaving_atom": 78}]}, {"point": "saddle 2", "what": "Between the two ends of its descents, W6–O10 forms.", "unstable_mode_per_cm": "56i", "that_mode_mostly_changes": ["W6–O10"], "free_energy_at_25_C_kJ_per_mol": {"ωB97M-V": -53.4, "PBE0-D3(BJ)": -42.7, "r²SCAN-D4": -59.8, "LC-ωPBE-D3(BJ)": -60.0, "ωB97M-V in C-PCM": -100.7}, "energy_without_thermal_terms_by_ωB97M-V_kJ_per_mol": -137.0, "centre": "W6", "centre's_charge": 2.06, "centre's_neighbours": [{"atoms": "W6–O5", "group": "O(W), which leaves", "length_ang": 1.867, "bond_order": 0.91, "charge": -0.8, "hydrogen_bonds_accepted": 0}, {"atoms": "W6–O7", "group": "O", "length_ang": 1.73, "bond_order": 1.69, "charge": -0.7, "hydrogen_bonds_accepted": 0, "angle_from_the_leaving_atom": 103}, {"atoms": "W6–O8", "group": "O", "length_ang": 1.742, "bond_order": 1.61, "charge": -0.75, "hydrogen_bonds_accepted": 0, "angle_from_the_leaving_atom": 100}, {"atoms": "W6–O9", "group": "OH₂", "length_ang": 2.196, "bond_order": 0.34, "charge": -0.71, "hydrogen_bonds_accepted": 0, "angle_from_the_leaving_atom": 163}, {"atoms": "W6–O10", "group": "O(P)", "length_ang": 2.819, "bond_order": 0.07, "charge": -1.03, "hydrogen_bonds_accepted": 2, "angle_from_the_leaving_atom": 81}, {"atoms": "W6–O14", "group": "O(P)", "length_ang": 2.034, "bond_order": 0.52, "charge": -0.98, "hydrogen_bonds_accepted": 0, "angle_from_the_leaving_atom": 89}]}, {"point": "intermediate 2", "what": "an intermediate with the bond whole, and a new group other than water on the metal", "molecules": "W₂H₈PO₁₃⁻ + H₂O", "free_energy_at_25_C_kJ_per_mol": {"ωB97M-V": -72.0, "PBE0-D3(BJ)": -57.7, "r²SCAN-D4": -76.2, "LC-ωPBE-D3(BJ)": -76.2, "ωB97M-V in C-PCM": -118.0}, "energy_without_thermal_terms_by_ωB97M-V_kJ_per_mol": -156.2, "centre": "W6", "centre's_charge": 2.05, "centre's_neighbours": [{"atoms": "W6–O5", "group": "O(W), which leaves", "length_ang": 1.882, "bond_order": 0.86, "charge": -0.81, "hydrogen_bonds_accepted": 0}, {"atoms": "W6–O7", "group": "O", "length_ang": 1.745, "bond_order": 1.58, "charge": -0.71, "hydrogen_bonds_accepted": 1, "angle_from_the_leaving_atom": 100}, {"atoms": "W6–O8", "group": "O", "length_ang": 1.736, "bond_order": 1.67, "charge": -0.71, "hydrogen_bonds_accepted": 0, "angle_from_the_leaving_atom": 105}, {"atoms": "W6–O10", "group": "O(P)", "length_ang": 2.305, "bond_order": 0.25, "charge": -1.01, "hydrogen_bonds_accepted": 2, "angle_from_the_leaving_atom": 84}, {"atoms": "W6–O14", "group": "O(P)", "length_ang": 2.022, "bond_order": 0.59, "charge": -0.96, "hydrogen_bonds_accepted": 0, "angle_from_the_leaving_atom": 146}, {"atoms": "W6–O16", "group": "OH₂", "length_ang": 2.374, "bond_order": 0.2, "charge": -0.73, "hydrogen_bonds_accepted": 0, "angle_from_the_leaving_atom": 77}]}, {"point": "saddle 3", "what": "Between the two ends of its descents, W6–O5 breaks.", "unstable_mode_per_cm": "59i", "that_mode_mostly_changes": ["O5–W6"], "free_energy_at_25_C_kJ_per_mol": {"ωB97M-V": -35.4, "PBE0-D3(BJ)": -19.5, "r²SCAN-D4": -36.7, "LC-ωPBE-D3(BJ)": -37.9, "ωB97M-V in C-PCM": -86.8}, "energy_without_thermal_terms_by_ωB97M-V_kJ_per_mol": -112.4, "centre": "W6", "centre's_charge": 2.06, "centre's_neighbours": [{"atoms": "W6–O5", "group": "O(W), which leaves", "length_ang": 2.877, "bond_order": 0.07, "charge": -0.76, "hydrogen_bonds_accepted": 1}, {"atoms": "W6–O7", "group": "O", "length_ang": 1.733, "bond_order": 1.67, "charge": -0.71, "hydrogen_bonds_accepted": 0, "angle_from_the_leaving_atom": 75}, {"atoms": "W6–O8", "group": "O", "length_ang": 1.726, "bond_order": 1.7, "charge": -0.69, "hydrogen_bonds_accepted": 0, "angle_from_the_leaving_atom": 174}, {"atoms": "W6–O9", "group": "OH", "length_ang": 1.93, "bond_order": 0.77, "charge": -0.79, "hydrogen_bonds_accepted": 1, "angle_from_the_leaving_atom": 84}, {"atoms": "W6–O13", "group": "O(P)", "length_ang": 2.026, "bond_order": 0.58, "charge": -0.95, "hydrogen_bonds_accepted": 0, "angle_from_the_leaving_atom": 74}, {"atoms": "W6–O14", "group": "O(P)", "length_ang": 2.176, "bond_order": 0.36, "charge": -1.0, "hydrogen_bonds_accepted": 1, "angle_from_the_leaving_atom": 71}]}, {"point": "the products' complex", "molecules": "WH₇PO₉ + WHO₄⁻ + H₂O", "free_energy_at_25_C_kJ_per_mol": {"ωB97M-V": -53.1, "PBE0-D3(BJ)": -51.5, "r²SCAN-D4": -61.4, "LC-ωPBE-D3(BJ)": -60.1, "ωB97M-V in C-PCM": -92.3}, "energy_without_thermal_terms_by_ωB97M-V_kJ_per_mol": -129.3, "centre": "W6", "centre's_charge": 2.07, "centre's_neighbours": [{"atoms": "W6–O5", "group": "O(W), which leaves", "length_ang": 5.216, "bond_order": 0, "charge": -0.84, "hydrogen_bonds_accepted": 1}, {"atoms": "W6–O7", "group": "O", "length_ang": 1.729, "bond_order": 1.72, "charge": -0.67, "hydrogen_bonds_accepted": 0}, {"atoms": "W6–O8", "group": "OH", "length_ang": 1.918, "bond_order": 0.82, "charge": -0.81, "hydrogen_bonds_accepted": 0}, {"atoms": "W6–O9", "group": "O", "length_ang": 1.747, "bond_order": 1.57, "charge": -0.7, "hydrogen_bonds_accepted": 1}, {"atoms": "W6–O10", "group": "O(P)", "length_ang": 1.992, "bond_order": 0.57, "charge": -0.94, "hydrogen_bonds_accepted": 0}, {"atoms": "W6–O16", "group": "OH₂", "length_ang": 2.291, "bond_order": 0.24, "charge": -0.75, "hydrogen_bonds_accepted": 0}, {"atoms": "W6–O17", "group": "OH₂", "length_ang": 2.303, "bond_order": 0.24, "charge": -0.74, "hydrogen_bonds_accepted": 0}]}], "barrier": {"at_25_C_kJ_per_mol": {"ωB97M-V": 36.6, "PBE0-D3(BJ)": 52.4, "r²SCAN-D4": 44.8, "LC-ωPBE-D3(BJ)": 41.0, "ωB97M-V in C-PCM": 31.6}, "range_over_the_methods_kJ_per_mol": 20.8, "that_range_as_percent_of_ωB97M-V's_barrier": 57, "by_ωB97M-V_it_runs": "from intermediate 2 to saddle 3", "its_parts_by_ωB97M-V_kJ_per_mol": {"energy_in_a_vacuum": 93.2, "the_continuum": -49.4, "zero_point_energy": -6.2, "thermal_enthalpy": -0.2, "minus_T_times_entropy": -0.8}, "the_same_rise_by_the_structures'_B3LYP-D4_kJ_per_mol": 40.7}, "rates": [{"celsius": 25, "barrier_by_ωB97M-V_kJ_per_mol": 36.6, "log10_of_the_rate_per_second_with_1_mol_per_L_of_etchant": {"ωB97M-V": 6.4, "PBE0-D3(BJ)": 3.6, "r²SCAN-D4": 4.9, "LC-ωPBE-D3(BJ)": 5.6, "ωB97M-V in C-PCM": 7.3}}, {"celsius": 80, "barrier_by_ωB97M-V_kJ_per_mol": 36.6, "log10_of_the_rate_per_second_with_1_mol_per_L_of_etchant": {"ωB97M-V": 7.5, "PBE0-D3(BJ)": 5.1, "r²SCAN-D4": 6.3, "LC-ωPBE-D3(BJ)": 6.8, "ωB97M-V in C-PCM": 8.2}}, {"celsius": 160, "barrier_by_ωB97M-V_kJ_per_mol": 36.6, "log10_of_the_rate_per_second_with_1_mol_per_L_of_etchant": {"ωB97M-V": 8.5, "PBE0-D3(BJ)": 6.7, "r²SCAN-D4": 7.6, "LC-ωPBE-D3(BJ)": 8.1, "ωB97M-V in C-PCM": 9.2}}], "another_path": {"mechanism": "binding first: the metal takes a new group, beside its waters or in place of one, and the bond breaks afterwards", "points": ["the reactants' complex", "saddle 1", "intermediate 1", {"point": "saddle 4", "what": "Between the two ends of its descents, W6–O5 breaks.", "unstable_mode_per_cm": "49i", "that_mode_mostly_changes": ["O5–W6"], "free_energy_at_25_C_kJ_per_mol": {"ωB97M-V": -28.1, "PBE0-D3(BJ)": -31.7, "r²SCAN-D4": -38.7, "LC-ωPBE-D3(BJ)": -35.0, "ωB97M-V in C-PCM": -65.8}, "energy_without_thermal_terms_by_ωB97M-V_kJ_per_mol": -95.2, "centre": "W6", "centre's_charge": 2.08, "centre's_neighbours": [{"atoms": "W6–O5", "group": "O(W), which leaves", "length_ang": 3.264, "bond_order": 0, "charge": -0.81, "hydrogen_bonds_accepted": 1}, {"atoms": "W6–O7", "group": "O", "length_ang": 1.733, "bond_order": 1.68, "charge": -0.71, "hydrogen_bonds_accepted": 0, "angle_from_the_leaving_atom": 84}, {"atoms": "W6–O8", "group": "O", "length_ang": 1.73, "bond_order": 1.68, "charge": -0.71, "hydrogen_bonds_accepted": 0, "angle_from_the_leaving_atom": 172}, {"atoms": "W6–O9", "group": "OH", "length_ang": 1.881, "bond_order": 0.9, "charge": -0.82, "hydrogen_bonds_accepted": 0, "angle_from_the_leaving_atom": 71}, {"atoms": "W6–O10", "group": "O(P)", "length_ang": 1.967, "bond_order": 0.6, "charge": -0.94, "hydrogen_bonds_accepted": 0, "angle_from_the_leaving_atom": 72}, {"atoms": "W6–O17", "group": "OH₂", "length_ang": 2.281, "bond_order": 0.25, "charge": -0.75, "hydrogen_bonds_accepted": 0, "angle_from_the_leaving_atom": 82}]}, "the products' complex"], "barrier_at_25_C_kJ_per_mol": {"ωB97M-V": 43.8, "PBE0-D3(BJ)": 40.1, "r²SCAN-D4": 42.8, "LC-ωPBE-D3(BJ)": 44.0, "ωB97M-V in C-PCM": 52.6}}, "net_reaction": {"about": "That bond's reaction with the neutral reagent, between separate molecules in the continuum with no explicit water, each at 1 mol/L but for water, which is pure. Against eight measured equilibria, ωB97M-V's net reactions are 28 kJ/mol (109%) too favourable for the four in which HF replaces a borate's OH, and 6 (47%) off on average for the rest.", "smiles": "O=P(O)(O)O + [O]=[W](=[O])([OH])[O][W](=[O])(=[O])[OH] >> O=P(O)(O)[O][W](=[O])(=[O])[OH] + [O]=[W](=[O])([OH])[OH]", "free_energy_at_25_C_kJ_per_mol": {"ωB97M-V": 14.0, "PBE0-D3(BJ)": 14.7, "r²SCAN-D4": 15.7, "LC-ωPBE-D3(BJ)": 13.2, "CCSD(T)": 20.1, "ωB97M-V in C-PCM": 14.7}, "energy_without_thermal_terms_by_ωB97M-V_kJ_per_mol": 14.9}, "other_saddles_or_held_points": {"about": "These are the structures' own B3LYP-D4 energies, with no thermal terms, above the reactants' complex. None is on the paths above.", "list": [{"between": ["the products' complex", "a side reaction's product"], "is_a_saddle": true, "energy_kJ_per_mol": 17.8, "changing_bonds_ang": ["W–O 3.36", "O–W 2.78"]}, {"between": ["intermediate 1", "an intermediate with the bond whole, and a new group other than water on the metal"], "is_a_saddle": true, "energy_kJ_per_mol": 18.8, "changing_bonds_ang": ["O–H 1.19", "O–H 1.23"]}, {"between": ["intermediate 1", "an intermediate with the bond whole, and a new group other than water on the metal"], "is_a_saddle": true, "energy_kJ_per_mol": 25.9, "changing_bonds_ang": ["O–H 1.13", "O–H 1.31"]}, {"between": ["the reactants' complex", "an intermediate with the bond whole, and a new group other than water on the metal"], "is_a_saddle": true, "energy_kJ_per_mol": 29.1, "changing_bonds_ang": ["W–O 2.94"]}, {"between": ["the products' complex", "an intermediate with the bond whole, and a new group other than water on the metal"], "is_a_saddle": true, "energy_kJ_per_mol": 31.5, "changing_bonds_ang": ["O–W 3.19"]}]}, "starts_in_the_search": 9223, "series": ["MO₂(OH)–OMO₂OH, in which what changes is the element M", "WO₂(OH)–OWO₂OH with each etchant"], "structures_ang": {"the separate cluster": ["O -0.228 2.588 -0.839", "W -0.956 1.049 -1.123", "O -0.570 0.574 -2.736", "O -2.811 1.260 -0.918", "O -0.239 -0.227 0.076", "W 1.154 -0.671 1.278", "O 2.332 -1.953 0.576", "O 2.083 0.738 1.639", "O 0.449 -1.233 2.748", "H -3.438 0.774 -1.482", "H 2.223 -2.899 0.780"], "the reactants' complex": ["O 2.787 2.379 1.858", "W 1.502 1.904 0.761", "O -0.026 2.561 1.363", "O 1.847 2.592 -0.848", "O 1.409 0.040 0.665", "W 0.883 -1.828 0.605", "O -0.273 -3.306 1.076", "O 0.966 -2.012 -1.140", "O 2.340 -2.569 1.180", "O -1.193 0.818 -1.715", "P -0.346 0.819 -2.938", "O 0.388 -0.547 -3.178", "O -1.133 1.078 -4.289", "O 0.685 1.984 -3.013", "O -1.515 0.628 2.538", "O -1.185 -0.889 0.296", "O 0.389 -1.228 2.780", "H -1.512 -0.367 1.065", "H -1.813 0.414 -4.498", "H 0.597 -1.110 -2.359", "H -0.308 -0.521 2.856", "H -1.216 -3.185 0.880", "H -1.070 1.450 2.215", "H -1.187 -0.259 -0.480", "H -2.225 0.895 3.140", "H 1.146 2.236 -2.123", "H 0.063 -1.979 3.302"], "saddle 1": ["O 0.886 -2.454 -0.078", "W -0.733 -1.990 0.402", "O -0.769 -2.620 2.222", "O -1.756 -3.222 -0.257", "O -0.925 -0.635 -1.033", "W -0.979 0.986 -1.901", "O -2.430 1.006 -2.857", "O -1.115 2.308 -0.760", "O 0.406 1.239 -3.121", "O 2.797 0.675 -2.414", "P 2.815 0.516 -0.916", "O 3.066 -0.994 -0.481", "O 4.163 1.229 -0.426", "O 1.601 1.068 -0.213", "O -2.547 1.680 1.530", "O -2.647 -0.926 1.076", "O 0.171 -0.211 1.475", "H -2.006 2.021 0.782", "H 1.390 1.056 -2.872", "H 2.238 -1.538 -0.336", "H 4.311 1.186 0.534", "H -2.128 2.019 2.336", "H 0.754 0.333 0.843", "H -0.432 0.414 1.908", "H -2.604 0.054 1.289", "H -3.358 -1.020 0.422", "H -0.171 -2.179 2.846"], "intermediate 1": ["O 2.706 -1.848 -0.022", "W 1.450 -2.159 1.323", "O 1.801 -3.698 2.065", "O 1.556 -0.890 2.541", "O -0.224 -2.209 0.625", "W -1.822 -1.111 -0.241", "O -2.963 -1.588 0.975", "O -2.714 0.012 -1.246", "O -1.916 -2.600 -1.460", "O 0.771 1.595 2.166", "P -0.070 1.606 0.838", "O 0.778 1.660 -0.401", "O -0.965 2.880 1.018", "O -0.982 0.362 0.861", "O 3.272 0.612 -0.554", "O -0.020 -0.551 -1.655", "O -2.889 2.741 -0.716", "H 1.131 0.677 2.374", "H -1.601 -3.459 -1.135", "H 3.582 0.758 -1.461", "H -2.881 1.788 -0.974", "H 2.389 1.058 -0.501", "H 2.956 -0.888 -0.272", "H 0.375 0.308 -1.345", "H 0.706 -1.195 -1.606", "H -2.704 3.227 -1.535", "H -1.724 2.911 0.336"], "saddle 2": ["O -0.463 -1.147 4.091", "W -1.212 -0.956 2.534", "O -2.238 -2.603 2.574", "O -2.478 0.202 2.809", "O 0.073 0.275 1.729", "W 0.604 1.718 0.672", "O 1.422 2.739 1.803", "O -0.948 2.438 0.343", "O 1.255 2.949 -1.027", "O -0.139 -0.060 -1.385", "P 1.291 -0.567 -1.208", "O 1.457 -1.968 -0.712", "O 2.091 -0.471 -2.589", "O 1.948 0.491 -0.237", "O 0.352 -2.424 1.659", "O -0.299 2.158 -2.948", "O -1.865 -1.078 0.316", "H -2.064 -1.971 -0.006", "H 2.184 2.812 -1.279", "H 0.759 -2.249 0.758", "H 2.042 0.401 -3.019", "H 0.020 -3.335 1.632", "H -3.028 -2.684 2.019", "H -0.353 1.271 -2.511", "H 0.121 2.001 -3.807", "H 0.701 2.744 -1.854", "H -1.233 -0.685 -0.357"], "intermediate 2": ["O 3.204 -1.563 -1.315", "W 2.591 -0.871 0.157", "O -2.730 -1.034 -2.243", "O 3.946 -0.023 0.833", "O 1.608 0.608 -0.630", "W 0.021 1.526 -1.056", "O -0.524 0.586 -2.421", "O 0.551 3.015 -1.773", "O 0.543 -1.977 -0.317", "O -0.946 0.117 0.491", "P -2.241 0.975 0.610", "O -2.640 1.447 1.956", "O -3.439 0.200 -0.059", "O -1.786 2.135 -0.384", "O 2.668 -2.401 1.343", "O 0.675 2.545 0.986", "O 1.237 -0.115 1.920", "H 0.288 -0.080 1.624", "H 0.462 -2.138 -1.271", "H 1.997 -3.087 1.199", "H -3.200 -0.301 -0.910", "H -2.472 -1.950 -2.052", "H -1.883 -0.555 -2.405", "H 0.029 3.108 1.441", "H 0.987 1.896 1.644", "H -0.217 -1.393 -0.083", "H 1.271 -0.671 2.715"], "saddle 3": ["O -1.540 2.545 1.858", "W -1.064 1.131 0.967", "O -2.051 1.434 -0.656", "O -0.654 0.024 2.488", "O 0.547 1.503 0.361", "W 1.446 1.370 -2.369", "O 1.215 3.059 -2.056", "O 2.164 1.270 -3.935", "O -0.383 0.866 -2.723", "O 3.934 -1.379 -0.901", "P 2.836 -0.413 -0.704", "O 2.487 -0.311 0.840", "O 3.087 1.068 -1.220", "O 1.507 -0.627 -1.505", "O -0.361 -2.676 1.970", "O -0.815 -0.947 -0.104", "O -3.102 0.080 1.366", "H -0.527 -0.948 2.430", "H -0.547 -0.051 -3.001", "H 1.762 0.352 0.968", "H -0.669 -1.695 0.519", "H -1.550 1.205 -1.477", "H -1.009 -3.324 2.287", "H 0.002 -0.906 -0.659", "H 0.505 -3.105 2.058", "H -3.863 0.461 0.897", "H -3.359 0.013 2.300"], "the products' complex": ["O 3.108 1.072 0.385", "W 3.190 -0.621 -0.124", "O 4.852 -1.060 -0.475", "O 2.118 -0.952 -1.661", "O 2.599 -1.621 1.221", "W -1.083 1.265 -1.085", "O -0.626 2.910 -0.817", "O -2.613 1.608 -2.191", "O 0.080 0.671 -2.245", "O -0.172 0.455 0.490", "P 0.048 0.642 2.016", "O 1.236 1.670 2.163", "O 0.530 -0.751 2.560", "O -1.163 1.109 2.743", "O -0.082 -2.660 -0.878", "O -1.991 -0.839 -1.114", "O -2.687 1.509 0.549", "H -3.049 0.845 -2.605", "H 1.406 -0.305 -1.922", "H 1.990 1.508 1.513", "H 1.336 -1.133 2.076", "H 0.738 -2.185 -1.127", "H 0.048 -2.900 0.053", "H -1.297 -1.557 -0.992", "H -2.695 -1.022 -0.471", "H -3.492 0.972 0.470", "H -2.331 1.371 1.467"], "saddle 4": ["O 1.833 -0.372 -3.064", "W 2.113 -1.088 -1.484", "O 3.066 0.008 -0.476", "O 3.078 -2.722 -1.629", "O 0.543 -1.356 -0.705", "W -1.013 1.497 -0.409", "O 0.236 2.084 -1.456", "O -2.004 2.882 -0.103", "O -1.929 0.411 -1.642", "O 0.141 1.284 1.170", "P 0.854 0.387 2.224", "O 2.397 0.577 1.989", "O 0.471 -1.101 1.881", "O 0.493 0.716 3.624", "O -2.275 0.867 3.506", "O -0.737 -0.008 -3.935", "O -2.363 0.238 0.931", "H 2.857 -3.357 -2.332", "H -1.490 0.236 -2.535", "H 2.702 0.372 1.045", "H 0.472 -1.294 0.887", "H -2.683 0.201 4.079", "H -1.309 0.823 3.703", "H 0.206 -0.167 -3.685", "H -1.037 -0.836 -4.339", "H -2.272 -0.723 0.840", "H -2.352 0.439 1.916"]}, "run_times": ["search by a learned potential (OrbMol-v2) plus a model of solvation (27 atoms): 545 s on 32 vCPUs (Intel Xeon).", "convergence of saddles, with the descents to their ends, by B3LYP-D4 in C-PCM water, in PySCF, 15 runs (27 atoms): 581 to 3,758 s each on 16 vCPUs (AMD EPYC, Intel Xeon).", "relaxation of the lowest candidates by B3LYP-D4 in C-PCM water, in PySCF, 9 runs (27 atoms): 389 to 1,925 s each on 16 vCPUs (AMD EPYC).", "search by a learned potential (OrbMol-v2) plus a model of solvation, 6 runs (11 to 27 atoms): 97 to 1,894 s each on 16 vCPUs (AMD EPYC).", "vibrations by B3LYP-D4 in C-PCM water, in PySCF, 11 runs (27 atoms): 984 to 1,546 s each on 32 vCPUs (AMD EPYC, Intel Xeon).", "def2-TZVPD single points in PySCF, in four functionals in SMD water, and in ωB97M-V also in C-PCM and a vacuum, 18 runs (27 atoms): 1,229 to 2,048 s each on 8 vCPUs (AMD EPYC, Intel Xeon).", "relaxation of the lowest candidates by B3LYP-D4 in C-PCM water, in PySCF, 2 runs (11 to 12 atoms): 328 to 675 s each on 8 vCPUs (AMD EPYC, Intel Xeon).", "vibrations by B3LYP-D4 in C-PCM water, in PySCF, 3 runs (11 to 16 atoms): 156 to 207 s each on 16 vCPUs (AMD EPYC).", "relaxation of the lowest candidates by B3LYP-D4 in C-PCM water, in PySCF, 3 runs (7 to 16 atoms): 66 to 199 s each on 4 vCPUs (AMD EPYC).", "search by a learned potential (OrbMol-v2) plus a model of solvation, 2 runs (7 to 8 atoms): 144 to 161 s each on 4 vCPUs (AMD EPYC).", "vibrations by B3LYP-D4 in C-PCM water, in PySCF, 2 runs (7 to 8 atoms): 67 to 79 s each on 4 vCPUs (AMD EPYC).", "def2-TZVPD single points in PySCF, in four functionals in SMD water, and in ωB97M-V also in C-PCM and a vacuum, 5 runs (7 to 16 atoms): 119 to 511 s each on 4 vCPUs (AMD EPYC)."]}